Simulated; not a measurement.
{"series": "Ions by the loss of Cp from SiCpFₙ, in the gas", "what_changes": "the number of F ligands, n", "about": "These values are gathered from the members' own records, and the series may have further members that aren't given here. A pair of members is compared in the methods that have both. The methods disagree on it if two put it in opposite orders, each by more than any stated margin, and it's otherwise too close to tell if one is within that margin. Signs are counted likewise. A percentage is null where the mean size is within the margin. Agreement between methods doesn't show that they're right.", "quantities": [{"quantity": "the threshold at 0 K of dissociative attachment, with the electron on what is lost, in eV", "methods_and_checks": ["A threshold is the least energy that an electron has to bring for the parts at rest, with no barrier or resonance calculated, and a negative one means that the step gives out energy. Single points in PySCF, in a triple-zeta basis with diffuse functions (quadruple zeta for CCSD(T)), on ωB97X-D3(BJ) structures, with a shared spin–orbit shift and, unless the value is vertical, zero-point energy. A member may never have been made. Each ion has the lowest form that any start reached. Other isomers weren't searched for, and may lie lower. Thresholds of attachment aren't checked against measurements."], "members": [{"member": "e⁻ + SiCp → Si + Cp⁻", "ωB97M-V": 1.3, "PBE0-D3(BJ)": 1.42, "r²SCAN-D4": 1.37, "B2GP-PLYP-D3(BJ)": 1.22, "CCSD(T)": 1.19}, {"member": "e⁻ + SiCpF → SiF + Cp⁻", "ωB97M-V": 1.57, "PBE0-D3(BJ)": 1.57, "r²SCAN-D4": 1.51, "B2GP-PLYP-D3(BJ)": 1.47, "CCSD(T)": 1.45}, {"member": "e⁻ + SiCpF2 → SiF2 + Cp⁻", "ωB97M-V": -0.96, "PBE0-D3(BJ)": -0.56, "r²SCAN-D4": -0.49, "B2GP-PLYP-D3(BJ)": -0.74, "CCSD(T)": -0.79}, {"member": "e⁻ + SiCpF3 → SiF3 + Cp⁻", "ωB97M-V": 1.76, "PBE0-D3(BJ)": 1.62, "r²SCAN-D4": 1.54, "B2GP-PLYP-D3(BJ)": 1.64, "CCSD(T)": 1.74}], "agreement": {"margin": 0.05, "all methods": {"on_each_member's_sign": {"agree": 4, "disagree": 0}, "on_each_pair's_order": {"agree": 5, "disagree": 0, "too_close_to_tell": 1}}, "PBE0-D3(BJ) against ωB97M-V": {"on_each_member's_sign": {"agree": 4, "disagree": 0}, "on_each_pair's_order": {"agree": 5, "disagree": 0, "too_close_to_tell": 1}, "mean_difference": 0.095, "mean_absolute_difference_as_percent_of_the_mean_size": 11.8, "mean_absolute_difference_in_changes_between_members_as_percent_of_their_mean_size": 20.6}, "r²SCAN-D4 against ωB97M-V": {"on_each_member's_sign": {"agree": 4, "disagree": 0}, "on_each_pair's_order": {"agree": 5, "disagree": 0, "too_close_to_tell": 1}, "mean_difference": 0.065, "mean_absolute_difference_as_percent_of_the_mean_size": 14.7, "mean_absolute_difference_in_changes_between_members_as_percent_of_their_mean_size": 26.1}, "B2GP-PLYP-D3(BJ) against ωB97M-V": {"on_each_member's_sign": {"agree": 4, "disagree": 0}, "on_each_pair's_order": {"agree": 6, "disagree": 0}, "mean_difference": -0.02, "mean_absolute_difference_as_percent_of_the_mean_size": 9.3, "mean_absolute_difference_in_changes_between_members_as_percent_of_their_mean_size": 12.3}, "CCSD(T) against ωB97M-V": {"on_each_member's_sign": {"agree": 4, "disagree": 0}, "on_each_pair's_order": {"agree": 6, "disagree": 0}, "mean_difference": -0.02, "mean_absolute_difference_as_percent_of_the_mean_size": 7.5, "mean_absolute_difference_in_changes_between_members_as_percent_of_their_mean_size": 11.4}}}, {"quantity": "the threshold at 0 K of dissociative ionisation, in eV", "methods_and_checks": ["A threshold is the least energy that an electron has to bring for the parts at rest, with no barrier or resonance calculated, and a negative one means that the step gives out energy. Single points in PySCF, in a triple-zeta basis with diffuse functions (quadruple zeta for CCSD(T)), on ωB97X-D3(BJ) structures, with a shared spin–orbit shift and, unless the value is vertical, zero-point energy. A member may never have been made. Each ion has the lowest form that any start reached. Other isomers weren't searched for, and may lie lower. The check that follows covers only the members that are marked as within it. On 16 measured thresholds of dissociative ionisation (of halomethanes, three hydrides and three carbonyls), ωB97M-V is off by a mean of 0.25 eV (2.1%), which passes the limit of 3% that was set beforehand, as do its trends."], "members": [{"member": "e⁻ + SiCp → Si⁺ + Cp + 2 e⁻", "ωB97M-V": 10.97, "PBE0-D3(BJ)": 11.35, "r²SCAN-D4": 11.35, "B2GP-PLYP-D3(BJ)": 11.06, "CCSD(T)": 11.11}, {"member": "e⁻ + SiCpF → SiF⁺ + Cp + 2 e⁻", "ωB97M-V": 10.51, "PBE0-D3(BJ)": 10.83, "r²SCAN-D4": 10.77, "B2GP-PLYP-D3(BJ)": 10.64, "CCSD(T)": 10.62}, {"member": "e⁻ + SiCpF2 → SiF2⁺ + Cp + 2 e⁻", "ωB97M-V": 11.61, "PBE0-D3(BJ)": 11.78, "r²SCAN-D4": 11.64, "B2GP-PLYP-D3(BJ)": 11.73, "CCSD(T)": 11.79}, {"member": "e⁻ + SiCpF3 → SiF3⁺ + Cp + 2 e⁻", "ωB97M-V": 12.54, "PBE0-D3(BJ)": 12.59, "r²SCAN-D4": 12.47, "B2GP-PLYP-D3(BJ)": 12.59, "CCSD(T)": 12.63}], "agreement": {"margin": 0.05, "all methods": {"on_each_member's_sign": {"agree": 4, "disagree": 0}, "on_each_pair's_order": {"agree": 6, "disagree": 0}}, "PBE0-D3(BJ) against ωB97M-V": {"on_each_member's_sign": {"agree": 4, "disagree": 0}, "on_each_pair's_order": {"agree": 6, "disagree": 0}, "mean_difference": 0.23, "mean_absolute_difference_as_percent_of_the_mean_size": 2.0, "mean_absolute_difference_in_changes_between_members_as_percent_of_their_mean_size": 16.9}, "r²SCAN-D4 against ωB97M-V": {"on_each_member's_sign": {"agree": 4, "disagree": 0}, "on_each_pair's_order": {"agree": 6, "disagree": 0}, "mean_difference": 0.15, "mean_absolute_difference_as_percent_of_the_mean_size": 1.6, "mean_absolute_difference_in_changes_between_members_as_percent_of_their_mean_size": 23.5}, "B2GP-PLYP-D3(BJ) against ωB97M-V": {"on_each_member's_sign": {"agree": 4, "disagree": 0}, "on_each_pair's_order": {"agree": 6, "disagree": 0}, "mean_difference": 0.0975, "mean_absolute_difference_as_percent_of_the_mean_size": 0.9, "mean_absolute_difference_in_changes_between_members_as_percent_of_their_mean_size": 4.0}, "CCSD(T) against ωB97M-V": {"on_each_member's_sign": {"agree": 4, "disagree": 0}, "on_each_pair's_order": {"agree": 6, "disagree": 0}, "mean_difference": 0.13, "mean_absolute_difference_as_percent_of_the_mean_size": 1.1, "mean_absolute_difference_in_changes_between_members_as_percent_of_their_mean_size": 4.5}}}, {"quantity": "the threshold at 0 K of dissociative attachment, with the electron on what remains, in eV", "methods_and_checks": ["A threshold is the least energy that an electron has to bring for the parts at rest, with no barrier or resonance calculated, and a negative one means that the step gives out energy. Single points in PySCF, in a triple-zeta basis with diffuse functions (quadruple zeta for CCSD(T)), on ωB97X-D3(BJ) structures, with a shared spin–orbit shift and, unless the value is vertical, zero-point energy. A member may never have been made. Each ion has the lowest form that any start reached. Other isomers weren't searched for, and may lie lower. Thresholds of attachment aren't checked against measurements."], "members": [{"member": "e⁻ + SiCp → Si⁻ + Cp", "ωB97M-V": 1.8, "PBE0-D3(BJ)": 1.71, "r²SCAN-D4": 1.53, "B2GP-PLYP-D3(BJ)": 1.8, "CCSD(T)": 1.59}, {"member": "e⁻ + SiCpF → SiF⁻ + Cp", "ωB97M-V": 2.61, "PBE0-D3(BJ)": 2.36, "r²SCAN-D4": 2.17, "B2GP-PLYP-D3(BJ)": 2.54, "CCSD(T)": 2.44}, {"member": "e⁻ + SiCpF2 → SiF2⁻ + Cp", "ωB97M-V": 0.62, "PBE0-D3(BJ)": 0.71, "r²SCAN-D4": 0.7, "B2GP-PLYP-D3(BJ)": 0.83, "CCSD(T)": 0.77}, {"member": "e⁻ + SiCpF3 → SiF3⁻ + Cp", "ωB97M-V": 0.99, "PBE0-D3(BJ)": 1.06, "r²SCAN-D4": 1.07, "B2GP-PLYP-D3(BJ)": 1.17, "CCSD(T)": 1.17}], "agreement": {"margin": 0.05, "all methods": {"on_each_member's_sign": {"agree": 4, "disagree": 0}, "on_each_pair's_order": {"agree": 6, "disagree": 0}}, "PBE0-D3(BJ) against ωB97M-V": {"on_each_member's_sign": {"agree": 4, "disagree": 0}, "on_each_pair's_order": {"agree": 6, "disagree": 0}, "mean_difference": -0.045, "mean_absolute_difference_as_percent_of_the_mean_size": 8.3, "mean_absolute_difference_in_changes_between_members_as_percent_of_their_mean_size": 17.4}, "r²SCAN-D4 against ωB97M-V": {"on_each_member's_sign": {"agree": 4, "disagree": 0}, "on_each_pair's_order": {"agree": 6, "disagree": 0}, "mean_difference": -0.137, "mean_absolute_difference_as_percent_of_the_mean_size": 14.5, "mean_absolute_difference_in_changes_between_members_as_percent_of_their_mean_size": 28.2}, "B2GP-PLYP-D3(BJ) against ωB97M-V": {"on_each_member's_sign": {"agree": 4, "disagree": 0}, "on_each_pair's_order": {"agree": 6, "disagree": 0}, "mean_difference": 0.08, "mean_absolute_difference_as_percent_of_the_mean_size": 7.6, "mean_absolute_difference_in_changes_between_members_as_percent_of_their_mean_size": 15.0}, "CCSD(T) against ωB97M-V": {"on_each_member's_sign": {"agree": 4, "disagree": 0}, "on_each_pair's_order": {"agree": 6, "disagree": 0}, "mean_difference": -0.0125, "mean_absolute_difference_as_percent_of_the_mean_size": 11.8, "mean_absolute_difference_in_changes_between_members_as_percent_of_their_mean_size": 22.0}}}]}